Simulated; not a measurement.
{"formula": "Cr2UO6", "space_group": "P-31m", "property": "altermagnetism and spin splitting", "method": {"name": "r²SCAN+U (U = 1 eV on Cr and 1 eV on uranium)", "program": "dft", "known_error": "Its classing of a given order agreed with a second analysis for all 137 antiferromagnets in our tests, so it is as sure as the calculated order and structure."}, "notes": ["The values leave out spin–orbit coupling.", "The remaining notes are on the crystal's structure and ground state.", "The measured crystal that matches it was made under high pressure, and may be only metastable at normal pressure.", "In our tests on oxides, the gap in r²SCAN with a U missed measured ones by 0.5 eV on average, and was about as often too wide as too narrow.", "With spin–orbit coupling a gap in r²SCAN+U is usually too narrow, so it needn't be nearer the real one than the gap without.", "r²SCAN+U can choose the wrong magnetic order, or give one to a crystal that really has none."], "structure": {"cell": {"a": 4.991, "c": 4.651}, "sites": [["Cr", "2c", "1/3", "2/3", 0], ["U", "1b", 0, 0, 0.5], ["O", "6k", 0.3405, 0, 0.2343]], "relaxed_in": "r²SCAN+U (U = 1 eV on Cr and 1 eV on uranium)", "starting_structure": "a measured one from the Crystallography Open Database"}, "values": {"is_altermagnet": false, "largest_spin_moment_within_a_sphere_μB": 2.36}, "ground_state": {"method": "r²SCAN+U", "program": "dft", "energy_above_hull_meV_per_atom": 0, "magnetic_order": "antiferromagnetic"}, "notes_on_the_results": {"notes": ["In the calculated order, spins are opposed in all of the Cr–Cr pairs at 2.88 Å. The real crystal's pattern can be another.", "It isn't an altermagnet, since a translation takes one spin's atoms to the other's, which makes the two spins' bands the same at every k-point. None of the orders that were searched is one."]}}